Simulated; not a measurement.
{"series": "CH2NCH2* → CH2N* + CH2*, on the clean faces of conductors", "what_changes": "the face", "about": "These values are gathered from the members' own records, and the series may have further members that aren't given here. A pair of members is compared in the methods that have both. The methods disagree on it if two put it in opposite orders, each by more than any stated margin, and it's otherwise too close to tell if one is within that margin. Signs are counted likewise. A percentage is null where the mean size is within the margin. Agreement between methods doesn't show that they're right.", "quantities": [{"quantity": "the reaction's energy, in eV", "methods_and_checks": ["Plane-wave PAW DFT. rev-vdW-DF2 made the structures and vibrations, from starts that learned potentials proposed, and r²SCAN+rVV10, optB88-vdW and RPBE are single points on those structures. optB88-vdW is close kin to rev-vdW-DF2, so their agreement shows little, and RPBE has no dispersion, so it binds large fragments too weakly. A star marks what is adsorbed. Each fragment is alone in its cell on a clean face, where a film that grows is crowded and rough. Energies are electronic, with no zero-point energy unless they say so. Against 9 binding energies of H, O and small molecules on Ru, Rh and Ir, derived from measurements, the mean absolute error was 0.33 eV (29% of the mean size) in rev-vdW-DF2, 0.49 (43%) in r²SCAN+rVV10, 0.33 (29%) in optB88-vdW and 0.29 (25%) in RPBE. In rev-vdW-DF2, all of them were too strong. RPBE's error is mostly that of NH₃ and two alkanes, which it binds too weakly or not at all. In rev-vdW-DF2, 7 differences between them of over 0.2 eV (0.61 on average) were 25% off, and 100% had the right sign. So rev-vdW-DF2 missed our pass mark (0.2 eV and 25%, with differences under 50% off and 85% right in sign). Trends between faces are barely tested. No measured case had a halogen, a precursor or a large ligand, or was on Mo or a compound."], "members": [{"member": "HfN(100)", "rev-vdW-DF2": 0.4, "r²SCAN+rVV10": 0.12, "optB88-vdW": 0.26, "RPBE": 0.1}, {"member": "NiSi₂(111)", "rev-vdW-DF2": 0.44, "r²SCAN+rVV10": 0.47, "optB88-vdW": 0.34, "RPBE": 0.13}, {"member": "PtSi(011)", "rev-vdW-DF2": 0.06, "r²SCAN+rVV10": -0.04, "optB88-vdW": 0.01, "RPBE": 0.04}, {"member": "TiN(100)", "rev-vdW-DF2": 1.09, "r²SCAN+rVV10": 1.09, "optB88-vdW": 1.1, "RPBE": 1.07}, {"member": "tetragonal WSi₂(112)", "note": "CH2* moves distant atoms of the slab by up to 0.41 Å, so its energy may include a change of the face itself.", "rev-vdW-DF2": -0.02, "r²SCAN+rVV10": -0.12, "optB88-vdW": -0.06, "RPBE": 0.08}], "agreement": {"margin": 0.05, "all methods but RPBE": {"on_each_member's_sign": {"agree": 3, "disagree": 0, "too_close_to_tell": 2}, "on_each_pair's_order": {"agree": 9, "disagree": 0, "too_close_to_tell": 1}}, "all methods": {"on_each_member's_sign": {"agree": 3, "disagree": 1, "too_close_to_tell": 1}, "on_each_pair's_order": {"agree": 6, "disagree": 0, "too_close_to_tell": 4}}, "r²SCAN+rVV10 against rev-vdW-DF2": {"on_each_member's_sign": {"agree": 3, "disagree": 0, "too_close_to_tell": 2}, "on_each_pair's_order": {"agree": 9, "disagree": 0, "too_close_to_tell": 1}, "mean_difference": -0.09, "mean_absolute_difference_as_percent_of_the_mean_size": 25.4, "mean_absolute_difference_in_changes_between_members_as_percent_of_their_mean_size": 27.7}, "optB88-vdW against rev-vdW-DF2": {"on_each_member's_sign": {"agree": 3, "disagree": 0, "too_close_to_tell": 2}, "on_each_pair's_order": {"agree": 9, "disagree": 0, "too_close_to_tell": 1}, "mean_difference": -0.064, "mean_absolute_difference_as_percent_of_the_mean_size": 16.9, "mean_absolute_difference_in_changes_between_members_as_percent_of_their_mean_size": 13.8}, "RPBE against rev-vdW-DF2": {"on_each_member's_sign": {"agree": 3, "disagree": 0, "too_close_to_tell": 2}, "on_each_pair's_order": {"agree": 6, "disagree": 0, "too_close_to_tell": 4}, "mean_difference": -0.11, "mean_absolute_difference_as_percent_of_the_mean_size": 37.3, "mean_absolute_difference_in_changes_between_members_as_percent_of_their_mean_size": 42.3}}}, {"quantity": "the barrier, as the rise from the reactants to the highest of them, the top and the products, in eV", "methods_and_checks": ["Plane-wave PAW DFT. rev-vdW-DF2 made the structures and vibrations, from starts that learned potentials proposed, and r²SCAN+rVV10, optB88-vdW and RPBE are single points on those structures. optB88-vdW is close kin to rev-vdW-DF2, so their agreement shows little, and RPBE has no dispersion, so it binds large fragments too weakly. A star marks what is adsorbed. Each fragment is alone in its cell on a clean face, where a film that grows is crowded and rough. Energies are electronic, with no zero-point energy unless they say so. Against 15 barriers of small molecules on Ru, Rh, Ir and NiAl, derived from measurements (three are those of functionals that match molecular beams, one of them RPBE), the mean absolute error was 0.41 eV (46% of the mean size) in rev-vdW-DF2, 0.50 (55%) in r²SCAN+rVV10, 0.35 (39%) in optB88-vdW and 0.16 (18%) in RPBE. On average rev-vdW-DF2 put the 7 from the gas 0.56 eV (77%) too low, the 5 splittings on the surface 0.29 eV (31%) too low and the 3 recombinations 0.28 eV (22%) too high. In rev-vdW-DF2, 29 differences between them of over 0.2 eV (0.87 on average) were 58% off, and 86% had the right sign. So rev-vdW-DF2 missed our pass mark (0.2 eV and 25%, with differences under 50% off and 85% right in sign). RPBE met it. Trends between faces are barely tested. No measured case had a halogen, a precursor or a large ligand, or was on Mo or a silicide."], "members": [{"member": "HfN(100)", "rev-vdW-DF2": 1.07, "r²SCAN+rVV10": 0.84, "optB88-vdW": 0.97, "RPBE": 1.12}, {"member": "NiSi₂(111)", "rev-vdW-DF2": 1.48, "r²SCAN+rVV10": 1.61, "optB88-vdW": 1.35, "RPBE": 1.2}, {"member": "PtSi(011)", "rev-vdW-DF2": 0.94, "r²SCAN+rVV10": 0.96, "optB88-vdW": 0.87, "RPBE": 0.88}, {"member": "TiN(100)", "rev-vdW-DF2": 1.87, "r²SCAN+rVV10": 1.89, "optB88-vdW": 1.78, "RPBE": 1.74}, {"member": "tetragonal WSi₂(112)", "note": "CH2* moves distant atoms of the slab by up to 0.41 Å, so its energy may include a change of the face itself. The top moves an atom of the slab by 1.26 Å, so it doesn't simply lie on the face as that was cut.", "rev-vdW-DF2": 1.83, "r²SCAN+rVV10": 1.99, "optB88-vdW": 1.72, "RPBE": 2.04}], "agreement": {"margin": 0.05, "all methods but RPBE": {"on_each_member's_sign": {"agree": 5, "disagree": 0}, "on_each_pair's_order": {"agree": 8, "disagree": 2}}, "all methods": {"on_each_member's_sign": {"agree": 5, "disagree": 0}, "on_each_pair's_order": {"agree": 8, "disagree": 2}}, "r²SCAN+rVV10 against rev-vdW-DF2": {"on_each_member's_sign": {"agree": 5, "disagree": 0}, "on_each_pair's_order": {"agree": 8, "disagree": 1, "too_close_to_tell": 1}, "mean_difference": 0.02, "mean_absolute_difference_as_percent_of_the_mean_size": 7.8, "mean_absolute_difference_in_changes_between_members_as_percent_of_their_mean_size": 34.0}, "optB88-vdW against rev-vdW-DF2": {"on_each_member's_sign": {"agree": 5, "disagree": 0}, "on_each_pair's_order": {"agree": 9, "disagree": 0, "too_close_to_tell": 1}, "mean_difference": -0.1, "mean_absolute_difference_as_percent_of_the_mean_size": 7.0, "mean_absolute_difference_in_changes_between_members_as_percent_of_their_mean_size": 5.3}, "RPBE against rev-vdW-DF2": {"on_each_member's_sign": {"agree": 5, "disagree": 0}, "on_each_pair's_order": {"agree": 9, "disagree": 0, "too_close_to_tell": 1}, "mean_difference": -0.042, "mean_absolute_difference_as_percent_of_the_mean_size": 10.2, "mean_absolute_difference_in_changes_between_members_as_percent_of_their_mean_size": 44.3}}}]}